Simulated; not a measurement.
{"formula": "CaBi2O6", "space_group": "P-31m", "property": "electronic permittivity and Born charges", "method": {"name": "HSE06 perturbation theory, with the ions held, on the structure from r²SCAN", "program": "dft", "known_error": "In our tests of HSE06 on 19 crystals without moments, the electronic permittivity was typically 2% from the measured one, and at worst 35% too low."}, "notes": ["The indices and the reflectance, at normal incidence, hold well below the gap and above the vibrations, and the polarisability is by Clausius and Mossotti's relation. A single permittivity is a mean over directions, and the single index and the reflectance follow from the mean electronic permittivity. The principal indices are listed lowest first, and the birefringence is their spread.", "Tensors have x along a and y in the plane of a and b, and a Born tensor is that of the atom at its site's listed position, with a row for each direction of the field.", "The structure's stability wasn't tested in HSE06.", "The values leave out spin–orbit coupling.", "The remaining notes are on the crystal's structure and ground state.", "The gap in r²SCAN is typically 20 to 30% too narrow, by our tests."], "caution": "The crystal's structure or ground state is in some doubt; see the notes after the results.", "structure": {"cell": {"a": 5.534, "c": 5}, "sites": [["Ca", "1a", 0, 0, 0], ["Bi", "2d", "1/3", "2/3", 0.5], ["O", "6k", 0.36, 0, 0.2713]], "relaxed_in": "r²SCAN", "starting_structure": "a calculated one from the Open Quantum Materials Database"}, "values": {"electronic_permittivity": 4.03, "refractive_index": 2.01, "principal_refractive_indices": [1.792, 2.106, 2.106], "birefringence": 0.314, "reflectance_below_the_gap": 0.112, "electronic_polarisability_Å3_per_formula_unit": 15.9, "electronic_permittivity_tensor": [[4.44, 0, 0], [0, 4.44, 0], [0, 0, 3.21]], "born_charges_e": [{"site": "Ca", "mean": 2.69, "tensor": [[2.5, 0, 0], [0, 2.5, 0], [0, 0, 3.06]]}, {"site": "Bi", "mean": 4.52, "tensor": [[5.41, 0, 0], [0, 5.41, 0], [0, 0, 2.75]]}, {"site": "O", "mean": -1.96, "tensor": [[-1.71, 0, -0.31], [0, -2.73, 0], [-0.5, 0, -1.43]]}]}, "ground_state": {"method": "r²SCAN", "program": "dft", "energy_above_hull_meV_per_atom": 28, "magnetic_order": "none"}, "notes_on_the_results": {"notes": ["The remaining notes are on the crystal's structure and ground state.", "Learned potentials relaxed some other structures of this formula and put them higher, and DFT didn't calculate them, so one may still be lower."]}, "run_times": {"this_property": ["HSE06 single point (9 atoms, 4×4×4 k-mesh): 12 s on 16 vCPUs (AMD EPYC).", "HSE06 DFPT permittivity and Born charges with their ground state (9 atoms, 4×4×4 k-mesh, 4×4×4 k-mesh for the field's response in a reduced basis, 8×8×8 k-mesh for the sum of the electric susceptibility, 3×3×3 k-mesh for the exact exchange in that response): 8.8 min on 16 vCPUs (AMD EPYC).", "Together these used 2.4 vCPU-hours."]}}